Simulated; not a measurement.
{"property": "capture of carriers at a defect's level", "host": "zinc-blende AlAs", "formula": "AlAs", "space_group": "F-43m", "defect": "a vacancy of As", "symbol": "v_As", "level": "(+3/+2)", "series": ["Capture at the levels of v_As in zinc-blende AlAs", "Capture at the (+3/+2) level of v_As in zinc-blende AlAs, alone and with a neighbouring defect", "Capture at the (+3/+2) level of defects on a site of As in zinc-blende AlAs", "Capture at the (+3/+2) level of a vacancy on an anion's site, in several hosts"], "method": "Every value is calculated by DFT, and not measured, in our plane-wave PAW DFT code. Each is under its method's name: the screened hybrid HSE06; DD-r²SCAN, which is r²SCAN with a share of 1/ε∞ = 0.121 of unscreened exact exchange; the middle-range hybrid HISS; or plain r²SCAN, whose gap is too narrow. The cell has 216 sites, on r²SCAN's lattice, with a shifted 2×2×2 k-mesh and smooth cutoffs centred on 300 eV (HSE06 and HISS) and 360 eV (DD-r²SCAN and r²SCAN). The defect's runs and the band edges take large frozen cores for As. Each charge's start came from a search of many sites, shapes and spins in r²SCAN and HSE06, on an earlier build. HSE06 relaxed those starts. To find two states that a downhill path joins, one charge's structure is then given the other charge and relaxed. Each method relaxed both states at those spins, and followed each along the line through the minima, with closed shells kept unpolarised. Lower electronic states were searched for at both minima's structures, and not at the other points. The points take a looser SCF tolerance than the default, which moved a test's energy by under 0.2 meV. Where the carrier leaves its orbital on the defect, the difference of the two curves is extended as a straight line. Levels have Kumagai and Oba's correction (Phys. Rev. B 89, 195205), and count from that method's own band edges. The ions beyond the cell are added, as a second vibration that a point charge displaces, to the relaxation energies, Huang–Rhys factors, light, barriers and cross-sections. Cross-sections follow Alkauskas, Yan and Van de Walle (Phys. Rev. B 90, 075202), on each method's anharmonic curves. All take HSE06's electron–phonon coupling with the bands within 26 meV of the edge, uncorrected for the cell's charge, and a point charge's Sommerfeld factor at HSE06's harmonic mean mass. That analysis is by our own code. There is no spin–orbit coupling, dispersion term, vibrational entropy or narrowing of the gap by vibrations.", "lab_check": {"result": "This kind missed most of the marks that were set before it was compared with measurements. Only its levels passed. The figures are HSE06's, mostly for Si, Ge and GaN, and no gate oxide or silicon nitride was checked.", "levels": "Passed in HSE06 and DD-r²SCAN, and missed in the other two. 55 of 57 were found, and missed by 0.13 eV on average (10% of the gap), and by up to 0.67. DD-r²SCAN's missed by 0.13, HISS's by 0.18 and r²SCAN's by 0.28. Differences within a host missed by 0.14 eV, which is 90% of their mean size, though those over 0.2 eV had the right sign in 93% of pairs. The only three in oxides (Ga₂O₃ and ZnO) were all about 0.4 eV too shallow (34 to 71% of their depth). HSE06's gaps of GaN and AlN are 8% too narrow, and the other hybrids' 5 to 16% too wide. Oxides' gaps may be further off.", "relaxation_energies": "Missed. 20 were too large by 0.17 eV on average (53% of the measured mean), as an offset and not a factor, and the other hybrids' were larger still. In GaN about 0.07 eV of that comes from how the measured ones are defined. Changes within a host were good to 28%, and those over 0.1 eV had the right sign in 96% of pairs. Ten phonon energies were 37% too low, largely as they leave out the ions beyond the cell.", "light": "Missed. All 16 energies were too low, by 0.45 eV on average (17%; DD-r²SCAN's missed by 12% and HISS's by 11%) and by up to 1.3 in ZnO, though changes over 0.2 eV within a host all had the right sign. Ten widths in GaN were within 11% on average, but their order was unreliable.", "cross_sections": "Missed badly. 30 of 44 got a value. The 16 that release under three times their relaxation energy were off by a median factor of 10, and by up to 10⁵. The other 14 were off by a median factor of about 6,000, and by up to 10¹⁰ or more, nearly all too low, as were all 7 at attractive centres.", "barriers": "Missed. The cross-sections' own had a value for only 11, which missed by 0.02 eV on average, or as much as their size. Of the 16 classical barriers on the curves, 8 were under 0.1 eV, and the rest were 0.12 to 2.3 eV. So a high barrier or a small cross-section here doesn't show that the real capture is slow."}, "known_error": "A random sample, of 69 levels of 25 defects, was repeated in HSE06 in a cell about twice as large, at one k-point. In gaps over 2 eV the levels moved by 0.3% of the gap on average, the relaxation energies by 1.5% of their mean and the barriers by 5% of theirs. In narrower gaps those were 1.3%, 7% and 27%, the last mostly in a few cases. Cross-sections typically moved under twofold, but at worst by over 10⁵ (in Ge). By the later, fuller set of those repeats, about one in nine distances between the minima, and one in seven Huang–Rhys factors, moved by 10% or more. Searching 26 crossings in all coordinates changed their barriers by about 20% of their mean, and lowered 5 by over 0.1 eV. In a small cell, VASP's HSE06 repeated 172 sums of the two relaxation energies to 0.3% of their mean in the wider gaps, and to 0.5% in the narrower. In one more it ended in another electronic state, and was 55% higher. A barrier that rests on an extended curve is rough. Searching 61 defects again, with three times the random moves, found a lower state at 7 of their 183 stable charges (4%).", "definitions": "Q is the mass-weighted distance along the straight line from the higher charge's minimum (x = 0) to the lower's (x = 1). A charge's relaxation energy is its energy at the other's structure above its own minimum. Its phonon energy is from the cell's curvature along Q about that minimum, and its Huang–Rhys factor counts the phonons in its relaxation. A barrier on the curves is the least classical energy at which the two states meet, with the carrier at its band's edge. Tunnelling or a crossing off the line can make a real activation energy far lower, and a repulsive centre's field adds to it. Marcus's is (released − λ)²/4λ, for the mean relaxation energy λ, where the two are within twofold. A capture is inverted if it releases more than the final charge's relaxation energy. Light's energies are vertical ones, between the level and that band's edge. They're given where they lie in the gap and both charges keep the carrier on the defect, and don't show that it glows. A width is at half height, for a Gaussian. It takes one vibration along the line for all those in the cell, and so is narrower than they would give wherever soft and stiff ones both take part. A cross-section is for direct capture by many phonons alone, into one final structure, and is the coefficient over √(3kT/m), with the density-of-states mass. It leaves out capture through excited or hydrogen-like states, other vibrations, Auger capture and light, so a real one can be far larger. The carrier is taken to be in its band, though many oxides trap holes by themselves. A host's atom between the sites, with an empty site beside it, has sometimes just swung aside by about 1 Å, with its bonds whole. A small v is a vacancy.", "notes_with_values_in_HSE06_unless_they_name_another_method": ["Some of these results are doubtful; see the notes after them."], "band_gap_eV": {"HSE06": 2.08, "DD-r²SCAN": 2.35, "HISS": 2.38, "r²SCAN": 1.81}, "level_above_valence_band_eV": {"HSE06": 0.46, "DD-r²SCAN": 0.48, "HISS": 0.67, "r²SCAN": 0.13}, "distance_between_the_minima_u½Å": {"HSE06": 3.69, "DD-r²SCAN": 3.48, "HISS": 3.4, "r²SCAN": 3.54}, "longest_move_of_an_atom_Å": {"HSE06": 0.33, "DD-r²SCAN": 0.31, "HISS": 0.31, "r²SCAN": 0.32}, "part_of_each_relaxation_energy_from_ions_beyond_the_cell_eV": 0.03, "states": [{"charge": 3, "net_spin_μB": 0, "structure_in_HSE06": "A 4-fold site of As is empty.", "relaxation_energy_eV": {"HSE06": 0.61, "DD-r²SCAN": 0.59, "HISS": 0.61, "r²SCAN": 0.55}, "phonon_energy_meV": {"HSE06": 19, "DD-r²SCAN": 20, "HISS": 20, "r²SCAN": 19}, "Huang_Rhys_factor": {"HSE06": 32.0, "DD-r²SCAN": 29.0, "HISS": 29.0, "r²SCAN": 28.0}}, {"charge": 2, "net_spin_μB": 1, "structure_in_HSE06": "A 4-fold site of As is empty.", "relaxation_energy_eV": {"HSE06": 0.43, "DD-r²SCAN": 0.47, "HISS": 0.44, "r²SCAN": 0.45}, "phonon_energy_meV": {"HSE06": 18, "DD-r²SCAN": 19, "HISS": 20, "r²SCAN": 19}, "Huang_Rhys_factor": {"HSE06": 23.0, "DD-r²SCAN": 23.0, "HISS": 22.0, "r²SCAN": 23.0}}], "electron_capture": {"reaction": "v_As(+3) + e⁻ → v_As(+2)", "centre": "attractive", "energy_released_eV": {"HSE06": 1.62, "DD-r²SCAN": 1.87, "HISS": 1.71, "r²SCAN": 1.67}, "barrier_on_the_curves_eV": {"HSE06": "not found, as the level stops moving", "DD-r²SCAN": "not found, as the level stops moving", "HISS": "not found, as the level stops moving", "r²SCAN": "not found, as the level stops moving"}, "Marcus's_barrier_eV": {"HSE06": 0.58, "DD-r²SCAN": 0.84, "HISS": 0.67, "r²SCAN": 0.69}, "emitted_light_eV": {"HSE06": 1.19, "DD-r²SCAN": 1.4, "HISS": 1.27, "r²SCAN": 1.23}, "its_width_at_0_K_eV": {"HSE06": 0.16, "DD-r²SCAN": 0.18, "HISS": 0.17, "r²SCAN": 0.18}, "absorbed_light_that_frees_the_carrier_eV": {"HISS": 2.32}, "no_cross_section": "The curves give none."}, "hole_capture": {"reaction": "v_As(+2) + h⁺ → v_As(+3)", "centre": "repulsive", "energy_released_eV": {"HSE06": 0.46, "DD-r²SCAN": 0.48, "HISS": 0.67, "r²SCAN": 0.13}, "barrier_on_the_curves_eV": {"HSE06": 0.01, "DD-r²SCAN": 0.01, "HISS": 0.0, "r²SCAN": 0.08}, "Marcus's_barrier_eV": {"HSE06": 0.0, "DD-r²SCAN": 0.0, "HISS": 0.01, "r²SCAN": 0.07}, "emitted_light_eV": {"HISS": 0.06}, "absorbed_light_that_frees_the_carrier_eV": {"HSE06": 0.89, "DD-r²SCAN": 0.95, "HISS": 1.11, "r²SCAN": 0.58}, "doubts_on_the_cross_section": "The coupling along the line is very weak, as it is where symmetry forbids it, so other vibrations, or a band just past the edge, may carry the capture.", "direct_multiphonon_cross_section_at_300_K_cm²": {"HSE06": 7.5e-22, "DD-r²SCAN": 8.3e-22, "HISS": 1.1e-21, "r²SCAN": 2.8e-23}, "its_range_among_the_hybrids_in_decades": 0.2, "in_HSE06": {"coupling_eV_per_u½Å": 0.0001, "coupling_taken_at": "v_As(+3)", "Sommerfeld_factor_at_300_K": 0.0011, "coefficient_at_300_K_cm³_per_s": 9e-15, "cross_section_cm²": {"150 K": 1e-22, "450 K": 1.7e-21}, "its_activation_energy_near_300_K_eV": 0.06}}, "agreement_between_methods": {"the_level_lies": {"in the gap's lower half": "HSE06, DD-r²SCAN, HISS and r²SCAN"}, "the_electron's_capture_is": {"inverted": "HSE06, DD-r²SCAN, HISS and r²SCAN"}, "the_hole's_capture_is": {"not inverted": "HSE06, DD-r²SCAN and r²SCAN", "inverted": "HISS"}, "range_of_λ_among_the_hybrids_as_percent_of_its_mean": 1}, "atoms_in_HSE06": {"orbital_that_takes_the_carrier": "By Löwdin's projections at x = 0.5 and one k-point, which can make like atoms differ, it has 18% on Al4 (mostly p), 18% on Al1 (mostly p), 18% on Al3 (mostly p) and 17% on Al2 (mostly p), and 3% on the half of the atoms that is furthest from the defect.", "bonds_and_near_distances_that_change_most_Å_from_+3_to_+2": ["Al2–Al4 5.018 → 4.476", "Al4–Al1 5.018 → 4.477", "Al2–Al1 5.018 → 4.479", "Al4–As5 2.390 → 2.412", "As6–Al4 2.390 → 2.412", "As4–Al2 2.390 → 2.412", "As3–Al2 2.390 → 2.412", "As1–Al1 2.389 → 2.412", "As2–Al1 2.390 → 2.412"], "shortest_distances_between_a_vacancy's_neighbours_Å": ["Al–Al 5.02 → 4.48 (4.02 in the perfect crystal)", "Al–Al 5.02 → 4.48 (4.02 in the perfect crystal)", "Al–Al 5.02 → 4.48 (4.02 in the perfect crystal)", "Al–Al 5.02 → 4.49 (4.02 in the perfect crystal)", "Al–Al 5.02 → 4.49 (4.02 in the perfect crystal)", "Al–Al 5.02 → 4.49 (4.02 in the perfect crystal)"], "columns": "atom | place at x = 0, in Å from the defect's middle | move to x = 1, in Å | moments at x = 0 and 1, in μB", "nearest_atoms": ["Al1 | -1.77 -1.77 -1.77 | 0.19 0.19 0.19 | 0.00 0.16", "Al2 | -1.77 1.77 1.77 | 0.19 -0.19 -0.19 | 0.00 0.16", "Al3 | 1.77 1.77 -1.77 | -0.18 -0.18 0.18 | 0.00 0.15", "Al4 | 1.77 -1.77 1.77 | -0.19 0.19 -0.19 | 0.00 0.16", "As1 | 0.04 -2.87 -2.87 | -0.01 0.02 0.02 | 0.00 0.02", "As2 | -2.87 0.04 -2.87 | 0.02 -0.01 0.02 | 0.00 0.02", "As3 | 0.04 2.87 2.87 | -0.01 -0.02 -0.02 | 0.00 0.02", "As4 | -2.87 2.87 -0.04 | 0.02 -0.02 0.01 | 0.00 0.02", "As5 | 2.87 -2.87 -0.04 | -0.02 0.02 0.01 | 0.00 0.02", "As6 | 2.87 0.04 2.87 | -0.02 -0.01 -0.02 | 0.00 0.02"]}, "curves_in_HSE06": {"columns": "x | Q in u½Å | the cell's energy in eV above its own minimum, of v_As(+3) | of v_As(+2). Brackets mark a point that the curve leaves out, as one charge's electrons are changing their state there or before it, and a dash one that wasn't obtained.", "points": ["-2.16 | -7.97 | 2.599 | –", "-1.58 | -5.83 | 1.398 | (1.769)", "-1.03 | -3.79 | 0.596 | (1.094)", "-0.49 | -1.81 | 0.137 | 0.695", "0.00 | 0.00 | 0.000 | 0.404", "0.25 | 0.92 | 0.037 | 0.253", "0.50 | 1.85 | 0.147 | 0.122", "0.75 | 2.77 | 0.330 | 0.032", "1.00 | 3.69 | 0.585 | 0.000", "1.52 | 5.62 | (1.298) | 0.161", "2.00 | 7.39 | (1.745) | 0.596", "2.55 | 9.44 | – | (0.857)", "3.46 | 12.76 | – | (2.272)"]}, "host_crystal": {"primitive_cell_Å": ["2.8394 -2.8394 0.0000", "-2.8394 0.0000 -2.8393", "2.8394 2.8394 0.0000"], "supercell_matrix": [[-3, -6, -3], [-3, 0, 3], [-3, 0, -3]], "nearest_image_Å": 17, "means_over_directions_in_r²SCAN": {"optical_permittivity": 8.26, "static_permittivity": 10.3, "mean_longitudinal_optical_phonon_meV": 49}, "masses_of_one_band_and_valley_in_HSE06": {"electron": {"density_of_states": 0.35, "harmonic_mean": 0.31}, "hole": {"density_of_states": 0.94, "harmonic_mean": 0.25}}}, "notes_on_the_results": {"notes_with_values_in_HSE06_unless_they_name_another_method": ["v_As(+2) is never the lowest charge (a negative U), by at least 0.13 eV: +3 and +1 are equal at 0.33 eV from the valence band's edge.", "In HSE06, DD-r²SCAN, HISS and r²SCAN the level stops moving along the line before it reaches the conduction band. An excited state, which an extended curve may follow, or other motions could still take it there, so this doesn't show that electrons are captured slowly."]}, "run_times": ["HSE06 relaxation and search for lower electronic states in our DFT code, 3 runs (215 atoms): 25 to 40 s each on one H100.", "HSE06 in our DFT code: both charges' relaxations, the points of both curves, and the searches for lower electronic states (215 atoms): 247 s on one H100.", "HSE06 relaxation of the perfect supercell, and band edges in the primitive cell, in our DFT code (216 atoms): 13 s on one H100.", "HSE06 electron–phonon couplings with the band edges in our DFT code (215 atoms): 172 s on one H100.", "DD-r²SCAN in our DFT code: both charges' relaxations, the points of both curves, and the searches for lower electronic states (215 atoms): 439 s on one H100.", "DD-r²SCAN relaxation of the perfect supercell, and band edges in the primitive cell, in our DFT code (216 atoms): 24 s on one H100.", "HISS in our DFT code: both charges' relaxations, the points of both curves, and the searches for lower electronic states (215 atoms): 281 s on one H100.", "HISS relaxation of the perfect supercell, and band edges in the primitive cell, in our DFT code (216 atoms): 28 s on one H100.", "r²SCAN in our DFT code: both charges' relaxations, the points of both curves, and the searches for lower electronic states (215 atoms): 2,360 s on 32 vCPUs (AMD EPYC 9755).", "r²SCAN relaxation of the perfect supercell, and band edges in the primitive cell, in our DFT code (216 atoms): 75 s on 32 vCPUs (Intel Xeon)."]}